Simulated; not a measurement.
{"formula": "Ge5Te6", "space_group": "C2/m", "property": "surface energy and work function", "of": {"face": "(1 3 1)", "termination": "Ge5Te6, with Ge5Te6 at 2.91 Å beneath it as cut"}, "method": {"name": "r²SCAN+rVV10 on a slab", "program": "dft", "known_error": "In our r²SCAN tests, work functions were 0.2 eV too low on average and up to 0.7 (37 faces of 16 crystals), and five elements' mean surface energies within 21% of measurement; compounds' are untested."}, "notes": ["The surface stress is rough: in our test on one face of a metal, it went from 0.8 to 1.9 N/m with the mesh and the thickness.", "The cut breaks 9.8 Ge–Te (2.81 to 3.05 Å) bonds per nm², for the two new faces together.", "The slab is bare and stoichiometric. A learned potential (PET-OMat) chose its cut and starting positions, from which r²SCAN+rVV10 relaxed it, with its middle held. A reconstruction may have been missed, and no other thickness was tried.", "The values leave out spin–orbit coupling."], "caution": "Some of these results are doubtful; see the notes after them.", "values": {"surface_energy_J_per_m2": 0.35, "work_function_eV": 4.92, "tensile_surface_stress_averaged_over_directions_N_per_m": 0.4, "outer_atoms_move_out_from_slab_middle_A": {"Ge": {"least": -0.32, "greatest": -0.12}, "Te": {"least": -0.02, "greatest": 0.42}}}, "structure": {"cell": {"a": 7.098, "b": 12.471, "c": 7.109, "beta": 109.92}, "sites": [["Ge", "2a", 0, 0, 0], ["Ge", "4g", 0, 0.3165, 0], ["Ge", "4h", 0, 0.1579, 0.5], ["Te", "4i", 0.2521, 0, 0.7526], ["Te", "8j", 0.2445, 0.3352, 0.7449]], "relaxed_in": "r²SCAN+rVV10", "starting_structure": "a calculated one from the Alexandria database", "slab": {"atoms": 44, "thickness_A": 11.6, "surface_cell": {"a": 9.21, "b": 11.63, "gamma": 71.5}}}, "ground_state": {"method": "r²SCAN+rVV10", "program": "dft", "energy_above_hull_meV_per_atom": 53, "magnetic_order": "none"}, "notes_on_the_results": {"notes": ["The atoms of so soft a crystal can stay where the learned potential left them, with forces under the limit, so the outer atoms' moves are unsure.", "Another cut of this face gives 0.36 J/m², as the mean of its two sides."]}, "run_times": {"this_property": ["The learned potential PET-OMat, first guess at the structure, which DFT may not use (11 atoms): 9 s on 4 vCPUs (AMD EPYC).", "The learned potential PET-OMat, screening and relaxations of candidate slabs, 3 runs (at most 112 atoms): from 46 s (1 face) to 8.4 min (17 faces) on 16 vCPUs, summing to 10 min.", "r²SCAN+rVV10 relaxation in a fixed cell, 4 runs (44 atoms, cell with vacuum): from 57 s (15 k-points, 5 steps) to 2.2 min (16 k-points, 11 steps) on 16 vCPUs (AMD EPYC), summing to 5.8 min.", "r²SCAN+rVV10 single point, 7 runs: from 34 s (11 atoms, 690 k-points) to 1.9 min (44 atoms, 30 k-points, cell with vacuum) on 16 vCPUs, summing to 8.4 min.", "Together these used 6.5 vCPU-hours.", "These runs were for 4 cuts of its faces together."]}}